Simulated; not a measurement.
{"formula": "SrCuZnGe2", "space_group": "I-4m2", "property": "electric field gradients and quadrupole couplings", "method": {"name": "r²SCAN", "program": "dft", "known_error": "In our tests on 74 crystals, 83 quadrupole couplings of various elements lay typically 10% from the measured ones, and within 25% four times in five, though small ones can be far off."}, "notes": ["The gradients are for atoms at rest. Vzz is the tensor's principal value of largest size. A coupling is the size of eQVzz/h, for the isotope's tabulated quadrupole moment Q (Stone, IAEA, INDC(NDS)-0833, 2021)."], "caution": "Some of these results are doubtful; see the notes after them.", "structure": {"cell": {"a": 4.257, "c": 10.572}, "sites": [["Sr", "2a", 0, 0, 0], ["Cu", "2c", 0, 0.5, 0.25], ["Zn", "2d", 0, 0.5, 0.75], ["Ge", "4e", 0, 0, 0.3796]], "relaxed_in": "r²SCAN", "starting_structure": "a calculated one from the Alexandria database"}, "values": {"sites": {"Sr": {"Vzz_1e21_V_per_m2": 1.32, "asymmetry": 0.0, "isotope": "87Sr", "quadrupole_coupling_size_MHz": 9.74, "highest_NQR_line_MHz": 1.62}, "Cu": {"Vzz_1e21_V_per_m2": -1.36, "asymmetry": 0.0, "Vzz_axis": "along c", "isotope": "63Cu", "quadrupole_coupling_size_MHz": 7.26, "highest_NQR_line_MHz": 3.63}, "Zn": {"Vzz_1e21_V_per_m2": -2.22, "asymmetry": 0.0, "isotope": "67Zn", "quadrupole_coupling_size_MHz": 6.56, "highest_NQR_line_MHz": 1.97}, "Ge": {"Vzz_1e21_V_per_m2": 6.34, "asymmetry": 0.25, "isotope": "73Ge", "quadrupole_coupling_size_MHz": 30.1, "highest_NQR_line_MHz": 4.98}}}, "ground_state": {"method": "r²SCAN", "program": "dft", "energy_above_hull_meV_per_atom": 0, "magnetic_order": "none"}, "notes_on_the_results": {"notes": ["By Löwdin's projections, Cu's d orbitals hold 9.74 electrons, and dxy + dx²−y² − (dxz + dyz)/2 − dz² is +0.02, with z along the axis of Vzz. These counts move charge from anions to cations, so they compare only between sites with like neighbours, and to about 0.03 electron. A positive imbalance makes Vzz more positive, but uneven p orbitals, which aren't counted, often outweigh it.", "At Sr, Zn and Ge, a coarser mesh of k-points may change the gradient by up to a quarter, or by 0.04 × 10²¹ V/m² where it is small."]}, "run_times": {"this_property": ["r²SCAN single point with electric field gradients, 2 runs (5 atoms): 29 s (1,944 k-points) and 41 s (4,000 k-points) on 4 vCPUs (AMD EPYC).", "r²SCAN single point (5 atoms, 864 k-points): 24 s on 4 vCPUs (AMD EPYC).", "Together these used 6.3 vCPU-minutes."]}}